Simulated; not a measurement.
{"formula": "AgCu2RuF8", "space_group": "P-1", "property": "magnetic ground state among collinear orders", "method": {"name": "r²SCAN", "program": "dft", "known_error": "On insulators without a U in our tests, it told rightly whether a magnet has a net moment or is an antiferromagnet in 124 of 135, missed measured ordered moments by 0.4 μB on average, and gave an order to 9 of 22 that really have none. Its competing phases and elements may have used any of our builds. Put on one zero, their energies agreed within 0.13 meV per atom in nine of ten, but about one magnetic run in fifty ended in another state."}, "notes": ["The moments are spins alone, and a site's is that within a sphere whose radius is about 0.4 of its atom's shortest bond. That holds only a third to three quarters of a 4d or 5d ion's spin.", "A label such as F1 counts that element's sites, in the structure's order."], "caution": "Some of these results are doubtful; see the notes after them.", "structure": {"cell": {"a": 4.781, "b": 4.806, "c": 6.945, "alpha": 82.88, "beta": 82.42, "gamma": 85.81}, "sites": [["Ag", "1a", 0, 0, 0], ["Cu", "2i", 0.4729, 0.4806, 0.238], ["Ru", "1b", 0, 0, 0.5], ["F", "2i", 0.2168, 0.8058, 0.7054], ["F", "2i", 0.2537, 0.838, 0.2822], ["F", "2i", 0.2511, 0.3127, 0.4687], ["F", "2i", 0.3044, 0.3493, 0.9833]], "relaxed_in": "r²SCAN", "starting_structure": "a calculated one from the Alexandria database"}, "values": {"magnetic_order": "ferromagnetic", "kind_of_order_is_decided_in_this_method": false, "net_moment_μB_per_formula_unit": 3.0, "magnetisation_T": 0.22, "site_moments_μB": {"Ag": 0.05, "Cu": 0.65, "Ru": 0.8, "F1": 0.06, "F2": 0.04, "F3": 0.09, "F4": 0.07}, "list_of_orders": [{"order": "parallel spins", "energy_meV_per_magnetic_atom": 0}, {"order": "spins opposed in all of the Cu–Cu pairs at 3.26 Å, none at 3.71 Å, none of the Cu–Ru pairs at 3.72 Å and none at 3.78 Å", "energy_meV_per_magnetic_atom": 0.1}, {"order": "spins opposed in none of the Cu–Cu pairs at 3.26 Å, all at 3.71 Å, none of the Cu–Ru pairs at 3.72 Å and all at 3.78 Å", "energy_meV_per_magnetic_atom": 1.4}, {"order": "Cu opposed to Ru (spins opposed in none of the Cu–Cu pairs at 3.26 Å, none at 3.71 Å, all of the Cu–Ru pairs at 3.72 Å and all at 3.78 Å) (0.5 μB on Ru)", "energy_meV_per_magnetic_atom": 34}]}, "ground_state": {"method": "r²SCAN", "program": "dft", "energy_above_hull_meV_per_atom": 51}, "notes_on_the_results": {"notes": ["By their coarse meshes of k-points, the list's energies can be several meV off.", "The magnetic order is undecided, since the lowest states are too close to rank with confidence. One of them has opposed spins and no net moment, and the values are for another. The pairs that F bridges at over 140° are Cu–F–Ru at 3.78 Å (145°).", "This is the lowest state found from 20 collinear starts. The list's distances and energies, per Cu or Ru atom, are from rougher runs with fewer k-points, on the structure relaxed from parallel spins. With the full k-points, and relaxed only where that promised a gain, the best other state lies 0.1 meV per Cu or Ru atom higher. The gap depends on the order: in r²SCAN and on the same k-points, another state, with opposed spins and no net moment, has a gap that is 0.11 eV wider. The list leaves out further states, from +2.6 up.", "Without a U, the gap in r²SCAN of a compound with moments on an open d shell can be several times too narrow.", "The ground state leaves out spin–orbit coupling, which is strong on Ru, and can change or remove the moments, and with them the order and any gap."]}}